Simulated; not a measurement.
{"formula": "Mg3CdS4", "space_group": "P-43m", "property": "spin–orbit splittings at the band edges", "method": {"name": "r²SCAN with spin–orbit coupling", "program": "dft", "known_error": "In our tests on 11 semiconductors with no atom heavier than tellurium, r²SCAN's split-off energies were typically 5% under the measured ones (in Carrier and Wei, arXiv:cond-mat/0403409), while its gaps are usually too narrow, and its spin splittings have had only one test against measurement (Sakano et al., arXiv:1205.3005)."}, "notes": ["The bands, and so the gap, were made self-consistent with spin–orbit coupling, with no atom moved.", "The remaining notes are on the crystal's structure and ground state.", "The gap in r²SCAN is typically 20 to 30% too narrow, by our tests."], "structure": {"cell": {"a": 5.714}, "sites": [["Mg", "3c", 0, 0.5, 0.5], ["Cd", "1a", 0, 0, 0], ["S", "4e", 0.2568, 0.2568, 0.2568]], "relaxed_in": "r²SCAN", "starting_structure": "a calculated one, made by putting other elements into a structure from the Materials Project or the Crystallography Open Database and relaxing it with the learned potential PET-OMat"}, "values": {"r²SCAN_gap_without_the_coupling_eV": 3.28, "r²SCAN_gap_with_the_coupling_eV": 3.26, "valence_top_at": "Γ", "conduction_bottom_at": "Γ", "valence_split_off_energy_eV": 0.076, "valence_spin_splitting_meV": 0, "conduction_spin_splitting_meV": 0, "conduction_spin_splitting_coefficient_α_eV_Å": "under 0.05"}, "ground_state": {"method": "r²SCAN", "program": "dft", "energy_above_hull_meV_per_atom": 24, "magnetic_order": "none"}, "notes_on_the_results": {"notes": ["Without the coupling, the valence edge at Γ is a threefold level. With it, the edge there is fourfold, counting spins, and a twofold level lies 76 meV lower, which is the split-off energy.", "Without the coupling, the conduction edge isn't a threefold level that lies clear of the other bands, so it gets no split-off energy.", "Spins at the valence edge: the band's two branches lie within 1 meV of each other. At Γ the level is fourfold, or nearly, so no one Rashba coefficient describes it.", "Spins at the conduction edge: the band's two branches lie within 1 meV of each other. Near Γ they have no splitting that is linear in k, or one with a coefficient under 0.05 eV Å."]}, "run_times": {"this_property": ["r²SCAN+SOC single point with band energies (8 atoms, 54 k-points, with a search for the band edges): 24 s on 16 vCPUs (AMD EPYC)."]}}